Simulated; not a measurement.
{"formula": "Ni12Pd2Ge7", "space_group": "P-6", "property": "relaxed structure and formation energy", "method": {"name": "r²SCAN", "program": "dft", "known_error": "On alloys and other crystals with few anions or none in our tests, it missed measured formation enthalpies by 0.05 eV per atom and volumes by 1.5% on average. Its competing phases and elements may have used any of our builds. Put on one zero, their energies agreed within 0.13 meV per atom in nine of ten, but about one magnetic run in fifty ended in another state."}, "notes": ["A learned potential took the relaxation's first steps, and DFT finished it. No distortion of lower symmetry was looked for, except any that an order of spins or orbitals brings, so the crystal may be unstable against one.", "The hull is built from a list of measured and predicted phases of these elements, in the same method. Most of those were relaxed by a learned potential and then loosely by DFT, which in a few left the potential's cell as it was.", "In our tests the cohesive energies of 22 transition metals missed by 0.4 eV per atom on average, and a compound carries its elements' errors in proportion.", "The states at the Fermi level are averaged over about 0.1 eV.", "A label such as Ni1 counts that element's sites, in the structure's order.", "Our list of phases has no other structure of this formula, so none was compared."], "values": {"formation_energy_eV_per_atom": -0.27, "energy_above_hull_meV_per_atom": 41, "cohesive_energy_eV_per_atom": 4.61, "band_gap_eV": 0.0, "states_at_fermi_level_per_eV_per_atom": 0.33, "unenhanced_sommerfeld_coefficient_mJ_per_K2_per_mol_of_atoms": 0.77, "density_g_per_cm3": 9.2, "volume_Å3_per_atom": 12.26, "magnetic_order": "none", "dimensions_of_bonding": 3, "is_polar": false, "nearest_neighbours_Å": {"Ni–Ge": 2.28, "Pd–Ge": 2.72}, "neighbours": {"Ni1": "4 Ge (1 at 2.32, 1 at 2.37 and 2 at 2.38 Å), 6 Ni (2 at 2.59, 2 at 2.66 and 2 at 2.98 Å) and 2 Pd at 2.83 Å", "Ni2": "4 Ge (1 at 2.28, 2 at 2.36 and 1 at 2.39 Å) and 6 Ni (2 at 2.53, 2 at 2.63 and 2 at 2.64 Å)", "Ni3": "4 Ge (1 at 2.31, 1 at 2.36 and 2 at 2.39 Å), 6 Ni (2 at 2.53, 2 at 2.59 and 2 at 2.98 Å) and 2 Pd at 2.82 Å", "Ni4": "5 Ge (1 at 2.47, 2 at 2.48 and 2 at 2.53 Å) and 8 Ni at 2.63 to 2.98 Å", "Pd1 and Pd2": "6 Ge at 2.72 Å, 6 Ni at 2.82 to 2.83 Å and 2 Pd at 2.98 Å", "Ge1": "9 Ni (3 at 2.28 and 6 at 2.53 Å)", "Ge2": "7 Ni at 2.32 to 2.48 Å and 2 Pd at 2.72 Å", "Ge3": "7 Ni at 2.31 to 2.47 Å and 2 Pd at 2.72 Å"}, "shortest_distances_of_other_pairs_Å": {"Ge–Ge": 2.98}, "lowest_mixture_of_other_formulas": [{"formula": "Ni5Ge3", "space_group": "C2/c", "share_of_atoms": 0.476, "formation_energy_eV_per_atom": -0.27, "structure_is_from": "the Materials Project"}, {"formula": "NiPdGe", "space_group": "P4/nmm", "share_of_atoms": 0.286, "formation_energy_eV_per_atom": -0.437, "structure_is_from": "the Materials Project"}, {"formula": "Ni3Ge", "space_group": "Pm-3m", "share_of_atoms": 0.238, "formation_energy_eV_per_atom": -0.244, "structure_is_from": "the Materials Project"}], "energy_above_that_mixture_meV_per_atom": 41}, "structure": {"cell": {"a": 9.989, "c": 2.979}, "sites": [["Ni", "3j", 0.1166, 0.4078, 0], ["Ni", "3j", 0.4067, 0.2407, 0], ["Ni", "3k", 0.0478, 0.7873, 0.5], ["Ni", "3k", 0.5163, 0.1, 0.5], ["Pd", "1a", 0, 0, 0], ["Pd", "1d", "1/3", "2/3", 0.5], ["Ge", "1e", "2/3", "1/3", 0], ["Ge", "3j", 0.0872, 0.6236, 0], ["Ge", "3k", 0.2456, 0.042, 0.5]], "relaxed_in": "r²SCAN", "before_relaxation": {"source": "a calculated one from the Alexandria database", "space_group": "P-6", "cell": {"a": 10.241, "c": 2.911}, "sites": [["Ni", "3j", 0.1191, 0.4104, 0], ["Ni", "3j", 0.4097, 0.2464, 0], ["Ni", "3k", 0.0483, 0.7906, 0.5], ["Ni", "3k", 0.5125, 0.0999, 0.5], ["Pd", "1a", 0, 0, 0], ["Pd", "1d", "1/3", "2/3", 0.5], ["Ge", "1e", "2/3", "1/3", 0], ["Ge", "3j", 0.0883, 0.6236, 0], ["Ge", "3k", 0.2453, 0.0431, 0.5]]}}, "notes_on_the_results": {"notes": ["The formation energy is relative to ferromagnetic fcc Ni, fcc Pd (ferromagnetic in r²SCAN, unlike the real metal; the moments lower that metal by about 10 meV per Pd atom) and diamond Ge.", "The relaxed crystal is itself among the listed phases, one from Alexandria.", "No lower state came from starting with parallel spins."]}, "run_times": {"relaxation_and_ground_state": ["The learned potential PET-OMat, first guess at the structure, which DFT may not use (21 atoms): 11 s on 4 vCPUs (AMD EPYC).", "r²SCAN single point, 2 runs (21 atoms): 30 s (192 k-points, light settings) and 58 s (72 k-points, spin-polarised) on 4 vCPUs (Intel Xeon).", "r²SCAN single point, 3 runs (21 atoms): from 13 s (192 k-points, spin-polarised, light settings) to 14 s (425 k-points) on 16 vCPUs (AMD EPYC), summing to 41 s.", "r²SCAN relaxation (21 atoms, 208 k-points, 6 steps): 19 s on 16 vCPUs (AMD EPYC).", "r²SCAN single point with band energies (21 atoms, 208 k-points, bands at 136 k-points): 24 s on 16 vCPUs (AMD EPYC).", "Together these used 29 vCPU-minutes."]}}